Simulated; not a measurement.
{"material": "amorphous SiO₂/largely crystalline HfO₂ with an oxide layer of 50% Ce and 50% Y", "family": "dipole layers between amorphous silica and largely crystalline hafnia", "design": {"dopant": "Y", "codopant": "Ce", "share": 50}, "added_cations_1e14_per_cm2": {"Ce": 3.63, "Y": 3.63}, "method": "Learned potentials made this structure. NEP89 quenched the two films, and PET-MAD relaxed them, and then, with every mass set to 25 u, melted the middle of the stack at 5000 K, held it at 3200 K for 4.5 ps, cooled it to 1400 K in 9 ps and then to 100 K, and relaxed it. r²SCAN at 500 eV (PAW, Γ point, dipole correction) then relaxed it for up to 12 steps, towards 0.12 eV/Å. Atoms tagged 0 stayed where the potentials put them, and those tagged 2 moved as one body. The undoped stacks' and crystalline oxides' values were calculated beforehand in the DFT code, with the same PAW files. A threshold shift is the vacuum step of a blank, which is the same stack with a layer of HfO₂, less this stack's.", "check_against_measurements": "This method missed its check: for six elements, differences between mean shifts were 0.32 V off, where 0.25 was allowed and predicting no change gives 0.44. That supports a large change's direction, and not its size. The other quantities are unchecked. No measured shift was compared for Ce. Measured with Y alone, in other stacks: −0.14 V for 0.1 nm of its oxide, and −0.22 V for 0.7 nm (Zheng et al., IEEE Transactions on Electron Devices, 2022).", "limits": "There is no silicon channel, gate metal or fixed charge, and the layer was put at the interface by hand. The potentials have no explicit long-range electrostatics. PET-MAD's energies favour large dipoles more than r²SCAN's do, so it probably exaggerates differences between layers. The slab's free faces can set its gap. The melt's height is fixed by an assumed volume for each oxide, which the added thickness mostly repeats.", "note": "This is one small glass. Its step scatters from glass to glass by 0.6 to 1.2 V, depending on the layer, so only the mean of many is a prediction. A state's shares are as the DFT code divides it among the atoms, and another division would give other shares.", "zero_of_the_shifts": "The blank only adds HfO₂ to HfO₂, which should shift nothing, yet its vacuum step lies 0.26 ± 0.05 V from that of the stack with no layer, for an unknown cause. So the zero of these shifts is unsure by about that much, and those from the blank were mostly more negative than the measured ones.", "threshold_shift_of_all_cells_V": {"mean": -0.413, "standard_error": 0.062, "cells": 125, "mean_from_the_stack_with_no_layer": -0.145}, "r2SCAN": {"vacuum_step_hafnia_less_silica_eV": -0.449, "slab_gap_eV": 0.909, "highest_filled_state_shares": {"O": 0.95, "Si": 0.0, "Hf": 0.05, "Ce": 0.0, "Y": 0.0}, "lowest_empty_state_shares": {"O": 0.04, "Si": 0.0, "Hf": 0.0, "Ce": 0.95, "Y": 0.0}, "threshold_shift_V": -1.373, "largest_force_left_eV_per_angstrom": 0.385, "dopants": {"Ce": {"effective_coordination_number": 4.01, "oxygen_bond_angstrom": 2.158, "share_of_its_oxygens_on_Si": 0.82, "share_of_its_oxygens_on_Hf": 0.18}, "Y": {"effective_coordination_number": 5.31, "oxygen_bond_angstrom": 2.27, "share_of_its_oxygens_on_Si": 0.6, "share_of_its_oxygens_on_Hf": 0.55}}, "Si_O_Si_bridges": 34, "oxygens_on_one_Si": 29, "O_O_bonds": 0}, "structure_from_the_learned_potentials": {"cell_angstrom": [10.5, 10.5, 29.0], "elements": "O O Si O O O O O O Si Si Si Si O O Si O Si O O O Si Si O O Si O O Si O O O O Si O Si Si O O Si O O O O O O O O Si O O O Si O O O O Si Si Si Si O Si Si O O O O O Si O O Hf O O Hf O Hf Hf O O O Hf Hf O O Hf O Hf O Hf O O O Hf O Hf O O O O O Hf O O O O O O O O O O O O O O O O Hf O O Hf Hf O O O Hf O O Hf Hf O O O Hf O O Hf Hf O Hf Hf Hf O O O O O O Ce Ce Y Y O Y Y O O O Ce O O O O Ce", "tags": "1100100101001000111011101110101010011110011010010110010101100001001110102121212121212111222222121111122122221112111121111112112222112222122121221111111111111111111111", "positions_angstrom": [[3.296, 2.076, 16.871], [1.528, 9.041, 9.829], [0.344, 5.976, 6.01], [9.718, 9.804, 5.199], [1.613, 2.636, 12.78], [4.152, 6.838, 7.697], [7.251, 0.693, 5.083], [5.929, 5.927, 10.857], [0.529, 8.757, 7.318], [7.026, 10.33, 11.073], [0.458, 9.596, 8.69], [3.5, 6.407, 6.27], [4.366, 6.391, 10.431], [6.832, 5.11, 6.56], [0.654, 3.058, 7.742], [5.507, 4.121, 6.429], [6.756, 10.458, 9.506], [9.337, 2.279, 15.739], [10.25, 7.677, 11.745], [6.113, 8.684, 7.703], [2.873, 2.508, 8.768], [4.13, 3.506, 9.223], [0.608, 3.123, 11.61], [4.323, 5.068, 5.813], [2.233, 10.289, 15.769], [1.452, 8.9, 16.111], [0.804, 5.733, 14.082], [5.189, 3.599, 7.937], [1.297, 2.07, 8.805], [5.562, 2.706, 5.557], [3.488, 6.518, 11.775], [8.28, 10.356, 7.286], [8.241, 0.903, 11.351], [6.818, 10.139, 7.97], [4.544, 0.043, 5.167], [3.599, 2.816, 15.468], [4.915, 4.971, 19.906], [5.744, 0.329, 11.928], [9.706, 9.25, 9.757], [5.759, 1.071, 5.72], [3.595, 9.379, 7.317], [4.532, 7.91, 9.734], [4.581, 2.848, 10.654], [9.48, 6.137, 6.94], [10.114, 6.612, 16.299], [8.721, 3.647, 7.29], [3.735, 7.748, 5.308], [9.597, 3.001, 12.178], [0.486, 8.895, 5.683], [0.714, 2.22, 10.284], [1.013, 4.66, 11.344], [1.92, 6.02, 6.488], [4.563, 8.34, 8.121], [8.01, 5.788, 8.916], [1.916, 9.595, 5.239], [3.784, 5.08, 9.595], [0.292, 7.362, 5.114], [0.375, 9.018, 11.049], [8.153, 2.368, 12.05], [8.717, 0.44, 5.815], [3.476, 9.358, 5.689], [0.119, 4.393, 5.532], [10.071, 3.192, 6.526], [6.624, 4.931, 11.988], [9.642, 1.796, 5.813], [0.574, 0.648, 8.314], [4.978, 8.643, 17.697], [3.491, 1.64, 14.306], [7.334, 2.045, 13.434], [8.234, 5.179, 7.427], [7.388, 8.79, 11.377], [5.866, 0.78, 7.316], [6.674, 5.959, 22.39], [7.167, 3.48, 11.346], [4.926, 7.072, 22.099], [6.615, 7.37, 17.909], [6.673, 4.586, 23.862], [7.117, 1.816, 18.43], [1.427, 3.295, 23.49], [8.251, 8.608, 17.841], [3.176, 4.586, 23.861], [6.604, 8.5, 19.802], [8.426, 8.545, 23.486], [3.297, 2.028, 18.89], [1.428, 9.8, 21.904], [5.178, 3.191, 15.466], [8.419, 4.648, 19.679], [7.83, 1.733, 16.221], [3.174, 5.959, 22.388], [3.175, 9.836, 23.862], [10.175, 0.712, 22.386], [10.175, 4.588, 23.863], [3.176, 2.145, 23.917], [6.676, 7.395, 23.915], [1.276, 9.515, 19.658], [1.427, 4.55, 21.906], [9.882, 7.35, 18.128], [10.051, 5.738, 20.337], [7.104, 3.763, 17.885], [5.802, 0.022, 14.934], [9.98, 8.544, 19.888], [8.424, 4.55, 21.907], [8.426, 3.295, 23.49], [1.32, 7.076, 19.007], [10.176, 2.147, 23.914], [3.174, 7.395, 23.913], [4.926, 1.824, 22.1], [10.176, 7.398, 23.914], [1.668, 2.984, 19.569], [9.691, 1.21, 14.57], [6.615, 6.383, 16.125], [8.424, 9.8, 21.902], [0.585, 9.01, 17.498], [10.242, 0.522, 20.296], [5.172, 0.793, 18.222], [3.193, 8.672, 19.519], [8.425, 7.074, 22.099], [3.368, 5.648, 20.259], [6.516, 5.311, 20.314], [7.662, 0.282, 14.586], [1.596, 0.671, 18.553], [4.652, 3.453, 19.387], [10.459, 1.987, 18.796], [6.675, 0.709, 22.39], [6.737, 0.603, 20.193], [3.47, 0.624, 20.304], [10.175, 9.838, 23.856], [1.426, 8.545, 23.486], [4.925, 9.797, 21.905], [1.427, 1.827, 22.099], [8.362, 9.701, 19.712], [1.336, 5.005, 19.626], [4.926, 4.548, 21.904], [6.676, 2.145, 23.916], [6.676, 9.836, 23.861], [4.926, 8.543, 23.488], [2.314, 5.174, 17.786], [8.425, 1.826, 22.098], [3.175, 0.709, 22.39], [3.209, 7.029, 18.165], [1.425, 7.075, 22.098], [4.989, 9.739, 19.682], [10.174, 5.96, 22.39], [4.926, 3.294, 23.488], [7.928, 5.83, 12.406], [2.64, 7.797, 16.398], [8.597, 2.673, 19.626], [8.691, 0.62, 18.286], [8.214, 6.179, 18.41], [0.087, 2.26, 16.759], [2.328, 5.12, 12.968], [8.303, 7.1, 10.574], [1.252, 0.615, 13.908], [0.73, 4.708, 16.226], [5.574, 4.442, 13.113], [9.67, 7.372, 14.129], [4.308, 10.363, 16.333], [0.742, 10.131, 12.108], [9.133, 3.85, 15.367], [8.299, 9.027, 14.274], [5.033, 2.183, 12.655], [5.022, 6.043, 18.535], [0.644, 8.788, 14.718], [2.628, 4.051, 15.115], [10.279, 4.24, 18.418], [6.902, 4.391, 15.792]]}, "structure_after_r2SCAN": {"cell_angstrom": [10.5, 10.5, 29.0], "elements": "O O Si O O O O O O Si Si Si Si O O Si O Si O O O Si Si O O Si O O Si O O O O Si O Si Si O O Si O O O O O O O O Si O O O Si O O O O Si Si Si Si O Si Si O O O O O Si O O Hf O O Hf O Hf Hf O O O Hf Hf O O Hf O Hf O Hf O O O Hf O Hf O O O O O Hf O O O O O O O O O O O O O O O O Hf O O Hf Hf O O O Hf O O Hf Hf O O O Hf O O Hf Hf O Hf Hf Hf O O O O O O Ce Ce Y Y O Y Y O O O Ce O O O O Ce", "tags": "1100100101001000111011101110101010011110011010010110010101100001001110102121212121212111222222121111122122221112111121111112112222112222122121221111111111111111111111", "positions_angstrom": [[3.816, 2.826, 17.012], [1.504, 9.085, 9.869], [0.344, 5.976, 6.01], [9.718, 9.804, 5.199], [1.822, 2.59, 12.777], [4.152, 6.838, 7.697], [7.251, 0.693, 5.083], [5.9, 5.929, 10.699], [0.529, 8.757, 7.318], [7.065, 10.347, 11.095], [0.458, 9.596, 8.69], [3.5, 6.407, 6.27], [4.339, 6.406, 10.346], [6.832, 5.11, 6.56], [0.654, 3.058, 7.742], [5.507, 4.121, 6.429], [6.751, 10.378, 9.522], [9.516, 2.999, 15.928], [10.242, 7.713, 11.763], [6.113, 8.684, 7.703], [2.884, 2.494, 8.694], [4.102, 3.514, 9.165], [0.746, 3.12, 11.656], [4.323, 5.068, 5.813], [2.394, 11.088, 15.716], [1.846, 9.636, 16.252], [1.079, 6.156, 14.164], [5.189, 3.599, 7.937], [1.309, 2.066, 8.79], [5.562, 2.706, 5.557], [3.501, 6.595, 11.701], [8.28, 10.356, 7.286], [8.236, 0.989, 11.254], [6.818, 10.139, 7.97], [4.544, 0.043, 5.167], [4.168, 3.605, 15.63], [5.39, 5.707, 20.051], [5.786, 0.326, 11.95], [9.683, 9.242, 9.725], [5.759, 1.071, 5.72], [3.595, 9.379, 7.317], [4.497, 7.949, 9.719], [4.627, 2.831, 10.532], [9.48, 6.137, 6.94], [10.506, 7.221, 16.454], [8.721, 3.647, 7.29], [3.735, 7.748, 5.308], [9.716, 2.928, 12.214], [0.486, 8.895, 5.683], [0.82, 2.255, 10.299], [1.065, 4.678, 11.478], [1.92, 6.02, 6.488], [4.563, 8.34, 8.121], [8.044, 5.764, 8.937], [1.916, 9.595, 5.239], [3.711, 5.076, 9.568], [0.292, 7.362, 5.114], [0.307, 9.069, 11.046], [8.215, 2.397, 12.051], [8.717, 0.44, 5.815], [3.476, 9.358, 5.689], [0.119, 4.393, 5.532], [10.071, 3.192, 6.526], [6.5, 4.945, 11.89], [9.642, 1.796, 5.813], [0.574, 0.648, 8.314], [5.376, 9.351, 18.007], [4.377, 2.333, 14.581], [7.412, 2.072, 13.441], [8.234, 5.179, 7.427], [7.484, 8.829, 11.467], [5.866, 0.78, 7.316], [7.137, 6.744, 22.53], [7.203, 3.512, 11.375], [5.388, 7.858, 22.239], [7.061, 8.208, 18.159], [7.136, 5.371, 24.002], [7.521, 2.474, 18.622], [1.89, 4.081, 23.63], [8.743, 9.302, 18.054], [3.639, 5.372, 24.001], [7.078, 9.265, 20.003], [8.888, 9.331, 23.626], [3.764, 2.765, 19.026], [1.891, 10.586, 22.043], [5.526, 4.462, 15.79], [8.874, 5.352, 19.847], [8.027, 2.465, 16.457], [3.637, 6.744, 22.527], [3.637, 10.621, 24.002], [10.638, 1.498, 22.526], [10.638, 5.374, 24.003], [3.638, 2.931, 24.056], [7.138, 8.181, 24.055], [1.732, 10.223, 19.841], [1.889, 5.335, 22.046], [10.327, 7.997, 18.301], [10.492, 6.537, 20.426], [7.475, 4.45, 18.305], [6.182, 0.173, 15.415], [10.449, 9.249, 20.048], [8.886, 5.336, 22.047], [8.888, 4.08, 23.629], [1.797, 7.832, 19.139], [10.638, 2.932, 24.054], [3.637, 8.18, 24.052], [5.388, 2.609, 22.239], [10.638, 8.184, 24.054], [2.111, 3.735, 19.629], [9.828, 1.848, 14.822], [7.127, 7.415, 16.257], [8.886, 10.585, 22.042], [0.92, 9.681, 17.581], [10.71, 1.24, 20.424], [5.574, 1.486, 18.389], [3.634, 9.39, 19.784], [8.887, 7.86, 22.238], [3.86, 6.447, 20.352], [6.973, 6.12, 20.459], [7.919, 0.752, 14.924], [2.076, 1.349, 18.652], [5.061, 4.188, 19.586], [10.911, 2.691, 18.918], [7.138, 1.495, 22.529], [7.189, 1.354, 20.358], [3.914, 1.386, 20.46], [10.637, 10.624, 23.995], [1.889, 9.331, 23.626], [5.388, 10.582, 22.045], [1.889, 2.612, 22.239], [8.86, 10.433, 19.902], [1.791, 5.76, 19.735], [5.389, 5.333, 22.044], [7.139, 2.931, 24.055], [7.138, 10.622, 24.001], [5.388, 9.328, 23.628], [2.746, 5.969, 17.86], [8.888, 2.612, 22.238], [3.638, 1.495, 22.53], [3.716, 7.786, 18.363], [1.888, 7.861, 22.237], [5.414, 10.49, 19.885], [10.637, 6.746, 22.53], [5.389, 4.08, 23.628], [7.752, 5.863, 12.38], [3.221, 8.828, 16.668], [9.137, 3.394, 19.773], [9.118, 1.318, 18.44], [8.574, 6.794, 18.426], [0.312, 2.993, 16.907], [2.466, 5.27, 13.014], [8.306, 7.091, 10.645], [1.007, 0.783, 13.905], [1.116, 5.305, 16.387], [5.272, 4.471, 12.823], [10.06, 7.859, 14.327], [4.494, 10.996, 16.537], [0.551, 10.193, 12.125], [9.358, 4.563, 15.528], [8.899, 9.704, 14.355], [5.025, 2.226, 12.539], [5.53, 6.698, 18.594], [1.145, 9.157, 14.853], [2.906, 4.512, 15.166], [10.729, 5.026, 18.544], [7.331, 5.416, 16.41]]}, "run_times": ["melt and quench of 2 cells with the learned potential PET-MAD, 64 runs (166 atoms): 2,122 to 6,489 s each on 4 vCPUs (AMD EPYC, Intel Xeon).", "r²SCAN relaxation, 128 runs (166 atoms): 437 to 18,633 s each on 16 vCPUs (AMD EPYC, Intel Xeon).", "HSE06 single point, 4 runs (166 atoms): 492 to 839 s each on 16 vCPUs (AMD EPYC)."]}